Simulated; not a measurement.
{"fragment": "SiHI2", "formula": "SiHI2", "covered_by": "CO*, 4 in the cell, or 3.0 a nm²", "face": "Mo₃Si(110)", "about": "Part of a network of reactions for the thermal atomic layer deposition of Mo3Si on itself. The slab was cut from the crystal at rev-vdW-DF2's lattice (a = 4.891 Å), and is 6.7 Å thick, with its lowest 44% of atoms held and Si outermost. In rev-vdW-DF2 it had the lowest surface energy of 15 endings of 5 low-index faces that aren't polar, each in its smallest cell, at chemical potentials midway between those of the film's equilibria with its two neighbouring solids. In rev-vdW-DF2's tests of this slab with Cl, CO and an adatom, a finer k-mesh than the energies' moved an energy of adsorption by up to 0.008 eV (0.5%), a wider cell (where the site was the same) by 0.005 eV (0.3%), and more held layers by 0.05 eV (3.1%), where the percentages are of those energies' mean size.", "method": "Plane-wave PAW DFT in our DFT code. rev-vdW-DF2 made the structures and vibrations, from starts that learned potentials proposed, and r²SCAN+rVV10, optB88-vdW and RPBE are single points on those structures. optB88-vdW is close kin to rev-vdW-DF2, so their agreement shows little. RPBE has no dispersion, so it binds large fragments too weakly, to the slab and to each other. A star marks what is adsorbed. Energies are electronic, with no zero-point energy unless they say so. PET-MAD ran with D3 dispersion. The slab is Mo48Si24, with its lowest 32 atoms held, in a cell of 1.35 nm² by 22.5 Å, with a dipole correction. Its k-mesh is 2×2 shifted for structures and 3×3 shifted for energies, which are extrapolated from a Gaussian smearing of 0.2 eV. Each energy had a search for lower electronic states. rev-vdW-DF2's also tested for a magnet, and the other methods have spin only where it found one. In a bond or a structure the slab's atoms are marked (s) and the layer's (l), and z is from the slab's highest atom under the layer alone. Atoms count as bonded within 1.22 times the sum of their covalent radii plus 0.1 Å, and hollows of different stacking aren't told apart. Wavenumbers are with the slab held still, so by the reduced mass the stretch of a bond to one of its atoms is too low, by up to about half where that atom is much the lighter. The layer is held still too, so the stretch of a heavy atom's bond to one of its light atoms can be several times too low. The layer's copies are spectators, and whatever the equation names is added to them. Every structure has that same count, which stay whole on the slab but are arranged anew, and its energy is taken against the layer alone, as its own search arranged it, which needn't be the lowest way. What is added can squeeze the spectators into the rest of a small cell, which can cost more than on a wide face at this coverage. Only a metal atom that is added, bare or in a complex, may bond to spectators, and not if one of its ligands is their like. Any other bond to one counts as another species, and so as another step. Whether such a layer would form, or last at a process's temperature, isn't tested here.", "the_layer_alone_in_rev-vdW-DF2": {"copies_by_their_bonds": {"C to 1 Mo": 4}}, "known_errors": ["Against 9 binding energies of H, O and small molecules on Ru, Rh and Ir, derived from measurements, the mean absolute error was 0.33 eV (29% of the mean size) in rev-vdW-DF2, 0.49 (43%) in r²SCAN+rVV10, 0.33 (29%) in optB88-vdW and 0.29 (25%) in RPBE. In rev-vdW-DF2, all of them were too strong. RPBE's error is mostly that of NH₃ and two alkanes, which it binds too weakly or not at all. In rev-vdW-DF2, 7 differences between them of over 0.2 eV (0.61 on average) were 25% off, and 100% had the right sign. So rev-vdW-DF2 missed our pass mark (0.2 eV and 25%, with differences under 50% off and 85% right in sign). Trends between faces are barely tested. No measured case had a halogen, a precursor or a large ligand, or was on Mo or a compound.", "That check is of clean faces. Among spectators only two values were checked, water's binding among O on Ru and CO's barrier to burning among O on Rh (with 0.44 of a layer, against the measured 0.5), and the mean absolute error was 0.18 eV (20% of the mean size) in rev-vdW-DF2, 0.33 (37%) in r²SCAN+rVV10, 0.18 (21%) in optB88-vdW and 0.27 (30%) in RPBE. These are too few for a pass.", "A lower arrangement may exist. A fragment that is no step's reactant has seldom had such a start.", "Of 161 random states and tops on covered faces, a search twice as long from another seed found one lower by over 0.1 eV for 29 (18%), by 1.12 eV at most, and only a higher one for 25. It found one for 1 of the 2 that had none.", "In 14 random cases with no spin in the narrower cells, VASP's r²SCAN+rVV10 gave the saddles' heights over their two ends within 0.008 eV of this program's on average (1.0% of their mean size), and 0.04 eV at worst."], "search": "The learned potential PET-MAD relaxed 64 starts, and then 32 changes to the lowest. Some were set aside, as it broke up (6 starts); it bonded to a spectator (1 start). Another learned potential relaxed the lowest again. DFT relaxed 5 of the proposed structures.", "reaction": "2 HI(g) + SiH4(g) → SiHI2* + 2.5 H2(g)", "its_energy_eV": {"covered": {"rev-vdW-DF2": -3.35, "r²SCAN+rVV10": -3.34, "optB88-vdW": -3.36, "RPBE": -2.04, "range": "1.32 eV, 44% of their mean size (0.02 eV without RPBE)", "signs": "agree"}, "clean": {"rev-vdW-DF2": -3.33, "r²SCAN+rVV10": -3.3, "optB88-vdW": -3.33, "RPBE": -2.11}}, "rise_from_the_clean_face_eV": {"rev-vdW-DF2": -0.03, "r²SCAN+rVV10": -0.04, "optB88-vdW": -0.04, "RPBE": 0.07, "range": "0.11 eV, of values near zero (0.01 eV without RPBE)", "signs": "differ, but only by RPBE's"}, "in_rev-vdW-DF2": {"bonded": "I to 1 Mo (×2); Si to 1 Mo", "bonded_on_the_clean_face": "I to 1 Mo (×2); Si to 1 Mo", "bonds_to_the_slab_Å": {"I1–Mo(s)": [2.96], "Si2–Mo(s)": [2.46], "I4–Mo(s)": [2.96]}, "own_bonds_Å": {"I1–Si2": 2.66, "Si2–H3": 1.51, "Si2–I4": 2.66}, "bader_charge_e": -0.22, "bader_charges_e": {"I1": -0.35, "Si2": 1.11, "H3": -0.62, "I4": -0.35}, "work_function_eV": {"the_layer_alone": 5.27, "with_it": 5.06}, "wavenumbers_cm-1": "46 49 53 74 87 96 216 223 288 613 617 2068", "to_the_nearest_spectators_Å": ["I1–C(l) 3.72", "I4–C(l) 3.72", "I4–C(l) 5.44"], "structure_Å": "I1 0.00 0.00 2.45; Si2 -0.78 2.49 1.94; H3 -0.33 3.13 3.23; I4 -3.39 2.39 2.45; Mo(s) 0.37 -0.13 -0.48; Mo(s) -0.47 2.93 -0.46; Mo(s) -3.62 2.70 -0.48; C(l) 3.61 0.20 1.58; C(l) -4.39 5.86 1.58; C(l) -7.63 5.69 1.61"}, "doubts": ["Some of these results are doubtful; see the notes after them."], "notes_on_the_results": {"doubts": ["In rev-vdW-DF2 1 of 5 starts of SiHI2* on the clean face didn't stay as they were. The lowest of those became SiI2* + H*, 0.47 eV above the given state, which may be short-lived."]}, "run_times": ["a search for a fragment's layers with the learned potential PET-MAD (112 atoms): 2,717 s on 16 vCPUs (AMD EPYC).", "anneals by molecular dynamics, and relaxations with a learned potential, and not DFT (80 atoms): 145 s on one shared H100.", "relaxations with a learned potential, and not DFT, 2 runs (80 to 84 atoms): 1 to 2 s each on one shared H100.", "rev-vdW-DF2 relaxation of a slab in our DFT code, 10 runs (80 to 84 atoms): 59 to 166 s each on 16 vCPUs (AMD EPYC, Intel Xeon).", "rev-vdW-DF2 single point on a slab in our DFT code, with a search for lower electronic states, 3 runs (80 to 84 atoms): 21 to 348 s each on 16 vCPUs (AMD EPYC).", "a search for a fragment's poses with the learned potential PET-MAD (76 atoms): 358 s on 16 vCPUs (AMD EPYC).", "a search for a fragment's poses among spectators with the learned potential PET-MAD (84 atoms): 288 s on 16 vCPUs (Intel Xeon).", "r²SCAN+rVV10 single point on a slab in our DFT code, with a search for lower electronic states, 2 runs (80 to 84 atoms): 187 to 262 s each on 16 vCPUs (AMD EPYC, Intel Xeon).", "optB88-vdW single point on a slab in our DFT code, with a search for lower electronic states, 2 runs (80 to 84 atoms): 62 to 86 s each on 16 vCPUs (AMD EPYC, Intel Xeon).", "RPBE single point on a slab in our DFT code, with a search for lower electronic states, 2 runs (80 to 84 atoms): 45 to 64 s each on 16 vCPUs (AMD EPYC).", "rev-vdW-DF2 force constants of an adsorbate by finite differences in our DFT code (84 atoms): 346 s on 16 vCPUs (AMD EPYC)."]}